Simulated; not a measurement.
{"formula": "C30H28B2N2O4", "space_group": "P-1", "property": "spin–orbit splittings at the band edges", "method": {"name": "r²SCAN with spin–orbit coupling", "program": "dft", "known_error": "In our tests on 11 semiconductors with no atom heavier than tellurium, r²SCAN's split-off energies were typically 5% under the measured ones (in Carrier and Wei, arXiv:cond-mat/0403409), while its gaps are usually too narrow, and its spin splittings have had only one test against measurement (Sakano et al., arXiv:1205.3005)."}, "notes": ["The bands, and so the gap, were made self-consistent with spin–orbit coupling, with no atom moved.", "The crystal has an inversion, which with time reversal keeps every level twofold, so no band's spins are split.", "Coordinates of k are in the reciprocal axes of the conventional cell.", "The remaining notes are on the crystal's structure and ground state.", "In a crystal of molecules, the gap in r²SCAN+rVV10 was typically 35 to 45% narrower than by G₀W₀ in our tests."], "values": {"r²SCAN_gap_without_the_coupling_eV": 2.58, "r²SCAN_gap_with_the_coupling_eV": 2.58, "valence_top_at": "zone-boundary point k = (0.5, −0.5, 0.5)", "conduction_bottom_at": "near k = (0.1, −0.5, 0.19)", "valence_spin_splitting_meV": 0, "valence_spin_splitting_coefficient_α_eV_Å": 0, "conduction_spin_splitting_meV": 0, "conduction_spin_splitting_coefficient_α_eV_Å": 0}, "structure": {"cell": {"a": 7.577, "b": 9.02, "c": 10.26, "alpha": 112.48, "beta": 98.6, "gamma": 109.09}, "sites": [["C", "2i", 0.0143, 0.3146, 0.3127], ["C", "2i", 0.0479, 0.852, 0.8068], ["C", "2i", 0.0674, 0.0545, 0.187], ["C", "2i", 0.1622, 0.8684, 0.4368], ["C", "2i", 0.1923, 0.3868, 0.4236], ["C", "2i", 0.2087, 0.677, 0.2244], ["C", "2i", 0.2287, 0.4544, 0.0029], ["C", "2i", 0.2448, 0.122, 0.2985], ["C", "2i", 0.2686, 0.631, 0.0952], ["C", "2i", 0.2766, 0.4097, 0.8731], ["C", "2i", 0.3046, 0.2902, 0.4166], ["C", "2i", 0.3219, 0.9809, 0.5867], ["C", "2i", 0.3579, 0.7647, 0.0557], ["C", "2i", 0.3685, 0.5434, 0.836], ["C", "2i", 0.4092, 0.7185, 0.9248], ["H", "2i", 0.018, 0.9254, 0.0926], ["H", "2i", 0.0768, 0.6134, 0.6812], ["H", "2i", 0.0676, 0.9352, 0.4269], ["H", "2i", 0.0726, 0.7407, 0.4288], ["H", "2i", 0.129, 0.5719, 0.2492], ["H", "2i", 0.1862, 0.9092, 0.8941], ["H", "2i", 0.1607, 0.3553, 0.0371], ["H", "2i", 0.2438, 0.5187, 0.5149], ["H", "2i", 0.2479, 0.2738, 0.8026], ["H", "2i", 0.2489, 0.9944, 0.6725], ["H", "2i", 0.4106, 0.5097, 0.7356], ["H", "2i", 0.4043, 0.1127, 0.5982], ["H", "2i", 0.4425, 0.3462, 0.5039], ["H", "2i", 0.4788, 0.821, 0.8947], ["B", "2i", 0.3658, 0.0036, 0.2899], ["O", "2i", 0.387, 0.9298, 0.1376], ["O", "2i", 0.4454, 0.8957, 0.5974], ["N", "2i", 0.2405, 0.8378, 0.3118]], "relaxed_in": "r²SCAN+rVV10", "starting_structure": "a measured one from the Crystallography Open Database"}, "ground_state": {"method": "r²SCAN+rVV10", "program": "dft", "energy_above_hull_meV_per_atom": 200, "magnetic_order": "none"}, "notes_on_the_results": {"notes": ["Without the coupling, neither edge is a threefold level that lies clear of the other bands, so no split-off energy is given."]}, "run_times": {"this_property": ["r²SCAN single point, 2 runs (66 atoms): 12 s (18 k-points) and 59 s (80 k-points) on 16 vCPUs (Intel Xeon).", "r²SCAN single point with band energies, 4 runs (66 atoms, 18 k-points): from 13 s (bands at 15 k-points) to 49 s (bands at 52 k-points) on 16 vCPUs (Intel Xeon), summing to 1.8 min.", "r²SCAN+SOC single point with band energies (66 atoms, 18 k-points, with a search for the band edges over many further k-points): 34 s on 16 vCPUs (Intel Xeon).", "Together these used 57 vCPU-minutes."]}}